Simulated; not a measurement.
{"series": "Ions by the loss of X from In(NH3)X3, in the gas", "what_changes": "the ligand X", "about": "These values are gathered from the members' own records, and the series may have further members that aren't given here. A pair of members is compared in the methods that have both. The methods disagree on it if two put it in opposite orders, each by more than any stated margin, and it's otherwise too close to tell if one is within that margin. Signs are counted likewise. A percentage is null where the mean size is within the margin. Agreement between methods doesn't show that they're right.", "quantities": [{"quantity": "the threshold at 0 K of dissociative attachment, with the electron on what is lost, in eV"}, {"quantity": "the threshold at 0 K of dissociative ionisation, in eV", "methods_and_checks": ["A threshold is the least energy that an electron has to bring for the parts at rest, with no barrier or resonance calculated, and a negative one means that the step gives out energy. Single points in PySCF, in a triple-zeta basis with diffuse functions (quadruple zeta for CCSD(T)), on ωB97X-D3(BJ) structures, with a shared spin–orbit shift and, unless the value is vertical, zero-point energy. A member may never have been made. Each ion has the lowest form that any start reached. Other isomers weren't searched for, and may lie lower. The check that follows covers only the members that are marked as within it. On 16 measured thresholds of dissociative ionisation (of halomethanes, three hydrides and three carbonyls), ωB97M-V is off by a mean of 0.25 eV (2.1%), which passes the limit of 3% that was set beforehand, as do its trends."], "members": [{"member": "e⁻ + InH3(NH3) → InH2(NH3)⁺ + H + 2 e⁻ (X = H)", "ωB97M-V": 8.78, "PBE0-D3(BJ)": 8.66, "r²SCAN-D4": 8.76, "B2GP-PLYP-D3(BJ)": 8.65, "CCSD(T)": 8.79}, {"member": "e⁻ + InMe3(NH3) → InMe2(NH3)⁺ + CH3 + 2 e⁻ (X = Me)", "ωB97M-V": 7.89, "PBE0-D3(BJ)": 7.74, "r²SCAN-D4": 7.64, "B2GP-PLYP-D3(BJ)": 7.77, "CCSD(T)": 7.91}, {"member": "e⁻ + InCl3(NH3) → InCl2(NH3)⁺ + Cl + 2 e⁻ (X = Cl)", "ωB97M-V": 11.0, "PBE0-D3(BJ)": 10.93, "r²SCAN-D4": 11.02, "B2GP-PLYP-D3(BJ)": 10.95, "CCSD(T)": 11.01}], "agreement": {"margin": 0.05, "all methods": {"on_each_member's_sign": {"agree": 3, "disagree": 0}, "on_each_pair's_order": {"agree": 3, "disagree": 0}}, "PBE0-D3(BJ) against ωB97M-V": {"on_each_member's_sign": {"agree": 3, "disagree": 0}, "on_each_pair's_order": {"agree": 3, "disagree": 0}, "mean_difference": -0.113, "mean_absolute_difference_as_percent_of_the_mean_size": 1.2, "mean_absolute_difference_in_changes_between_members_as_percent_of_their_mean_size": 2.6}, "r²SCAN-D4 against ωB97M-V": {"on_each_member's_sign": {"agree": 3, "disagree": 0}, "on_each_pair's_order": {"agree": 3, "disagree": 0}, "mean_difference": -0.0833, "mean_absolute_difference_as_percent_of_the_mean_size": 1.0, "mean_absolute_difference_in_changes_between_members_as_percent_of_their_mean_size": 8.7}, "B2GP-PLYP-D3(BJ) against ωB97M-V": {"on_each_member's_sign": {"agree": 3, "disagree": 0}, "on_each_pair's_order": {"agree": 3, "disagree": 0}, "mean_difference": -0.1, "mean_absolute_difference_as_percent_of_the_mean_size": 1.1, "mean_absolute_difference_in_changes_between_members_as_percent_of_their_mean_size": 2.6}, "CCSD(T) against ωB97M-V": {"on_each_member's_sign": {"agree": 3, "disagree": 0}, "on_each_pair's_order": {"agree": 3, "disagree": 0}, "mean_difference": 0.0133, "mean_absolute_difference_as_percent_of_the_mean_size": 0.1, "mean_absolute_difference_in_changes_between_members_as_percent_of_their_mean_size": 0.3}}}, {"quantity": "the threshold at 0 K of dissociative attachment, with the electron on what remains, in eV"}]}